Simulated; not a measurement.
{"formula": "Sb4Se3S3", "space_group": "P2_1/m", "property": "relaxed structure and formation energy", "method": {"name": "r²SCAN+rVV10", "program": "dft", "known_error": "On crystals of molecules or chains in our tests, it missed measured formation enthalpies by 0.07 eV per atom and volumes by 3% on average. Its competing phases and elements may have used one too. Put on one zero, their energies agreed within 0.13 meV per atom in nine of ten, but about one magnetic run in fifty ended in another state."}, "notes": ["A learned potential took the relaxation's first steps, and DFT finished it. No distortion of lower symmetry was looked for, except any that an order of spins or orbitals brings, so the crystal may be unstable against one.", "The values with spin–orbit coupling rest on a further run, with no atom moved. All the others leave it out.", "The hull is built from a list of measured and predicted phases of these elements, in the same method. Most of those were relaxed by a learned potential and then loosely by DFT, which in a few left the potential's cell as it was.", "A label such as Sb1 counts that element's sites, in the structure's order.", "The formation energy is relative to rhombohedral Sb, trigonal Se and orthorhombic S₈.", "Without spin–orbit coupling, a narrow gap in r²SCAN+rVV10 of a compound of Sb, Te, Hg or Tl can be too wide as well as too narrow."], "values": {"formation_energy_eV_per_atom": -0.303, "energy_above_hull_meV_per_atom": 1, "cohesive_energy_eV_per_atom": 3.15, "band_gap_eV": 1.17, "gap_is_direct": false, "least_direct_gap_eV": 1.28, "density_g_per_cm3": 5.16, "volume_Å3_per_atom": 26.4, "magnetic_order": "none", "formation_energy_with_spin_orbit_eV_per_atom": -0.293, "band_gap_with_spin_orbit_eV": 1.13, "least_direct_gap_with_spin_orbit_eV": 1.23, "dimensions_of_bonding": 1, "is_polar": false, "nearest_neighbours_Å": {"Sb–S": 2.46, "Sb–Se": 2.66}, "neighbours": {"Sb1 and Sb2": "3 S (1 at 2.46 and 2 at 2.86 to 2.87 Å) and 2 Se at 2.79 to 2.80 Å", "Sb3": "4 Se (3 at 2.66 and 1 at 3.24 Å) and 2 S at 3.13 Å [SbSe₃ trigonal pyramid; 1 more Se at 3.83 Å]", "Sb4": "5 S (2 at 2.55, 1 at 3.13 and 2 at 3.18 Å) and 1 Se at 2.66 Å [SbS₂Se trigonal pyramid]", "Se1": "3 Sb (2 at 2.66 and 1 at 3.24 Å, the nearest two 94° apart)", "Se2 and Se3": "3 Sb at 2.66 to 2.80 Å", "S1": "3 Sb (2 at 2.55 and 1 at 3.13 Å, the nearest two 100° apart)", "S2 and S3": "5 Sb (1 at 2.46 and 4 at 2.86 to 3.18 Å)"}, "shortest_distances_of_other_pairs_Å": {"Sb–Sb": 3.91}, "lowest_mixture_of_other_formulas": [{"formula": "Sb2S3", "space_group": "Pnma", "share_of_atoms": 0.5, "formation_energy_eV_per_atom": -0.319, "structure_is_from": "the Materials Project"}, {"formula": "Sb2Se3", "space_group": "Pnma", "share_of_atoms": 0.5, "formation_energy_eV_per_atom": -0.289, "structure_is_from": "the Materials Project"}], "energy_above_that_mixture_meV_per_atom": 1}, "measured": ["Measured on Sb4(SeS)3 (alloy, Pnma): band gap 1.33 eV (nanostructure, optical absorption)."], "structure": {"cell": {"a": 11.366, "b": 3.913, "c": 11.876, "beta": 91}, "sites": [["Sb", "2e", 0.0246, 0.25, 0.3555], ["Sb", "2e", 0.4655, 0.25, 0.858], ["Sb", "2e", 0.6762, 0.25, 0.5312], ["Sb", "2e", 0.8296, 0.25, 0.0269], ["Se", "2e", 0.443, 0.25, 0.3698], ["Se", "2e", 0.697, 0.25, 0.2094], ["Se", "2e", 0.817, 0.25, 0.7128], ["S", "2e", 0.0586, 0.25, 0.8836], ["S", "2e", 0.1237, 0.25, 0.5415], ["S", "2e", 0.3784, 0.25, 0.0462]], "relaxed_in": "r²SCAN+rVV10", "before_relaxation": {"source": "an ordered model of a disordered alloy, made by putting other elements into a structure from the Materials Project or the Crystallography Open Database and relaxing it with the learned potential PET-OMat", "space_group": "P2_1/m", "cell": {"a": 11.346, "b": 3.952, "c": 12.594, "beta": 90.99}, "sites": [["Sb", "2e", 0.0227, 0.25, 0.3628], ["Sb", "2e", 0.4689, 0.25, 0.8647], ["Sb", "2e", 0.6743, 0.25, 0.5359], ["Sb", "2e", 0.831, 0.25, 0.031], ["Se", "2e", 0.4476, 0.25, 0.3694], ["Se", "2e", 0.6929, 0.25, 0.2028], ["Se", "2e", 0.8205, 0.25, 0.7066], ["S", "2e", 0.0558, 0.25, 0.8838], ["S", "2e", 0.1265, 0.25, 0.5369], ["S", "2e", 0.3757, 0.25, 0.0408]]}}, "notes_on_the_results": {"notes": ["Through their 2 Se and 3 S, Sb1 and Sb2 each share edges with 7 Sb, and corners with 2 Sb (Sb–S–Sb 168 to 169°). Through its 4 Se and 2 S, Sb3 shares edges with 7 Sb, and corners with 2 Sb (Sb–S–Sb 168°). Through its 1 Se and 5 S, Sb4 shares edges with 7 Sb, and corners with 2 Sb (Sb–S–Sb 169°).", "The strongest bonds, judged by their lengths, form chains, and the shortest contact between those is Sb–S at 3.13 Å.", "Another structure of this formula, one from the Materials Project in space group Pmc2_1, lies 6 meV per atom above the crystal.", "No moments survive from a start with parallel spins.", "The band gap is indirect, from a point near k = (0.15, 0.02, −0.44) to the zone-boundary point k = (0.5, 0, 0). The least direct gap lies at a point near k = (0.27, 0, −0.41). Here k is in the reciprocal axes of the conventional cell."]}, "run_times": {"relaxation_and_ground_state": ["The learned potential PET-MAD, first guess at the structure, which DFT may not use (20 atoms): 17 s on 4 vCPUs (Intel Xeon).", "r²SCAN+rVV10 single point (20 atoms, 20 k-points, spin-polarised): 8 s on 16 vCPUs (AMD EPYC).", "r²SCAN+rVV10 single point (20 atoms, 12 k-points): 12 s on 4 vCPUs (AMD EPYC).", "r²SCAN+rVV10 relaxation, 2 runs (20 atoms): 15 s (20 k-points, 10 steps) and 17 s (84 k-points, 5 steps) on 16 vCPUs (AMD EPYC).", "r²SCAN+rVV10 single point with band energies, 3 runs (20 atoms, 20 k-points): from 9 s (bands at 27 k-points) to 18 s (bands at 66 k-points) on 16 vCPUs (AMD EPYC), summing to 38 s.", "r²SCAN+rVV10+SOC single point with band energies (20 atoms, 12 k-points, bands at 15 k-points): 27 s on 16 vCPUs (AMD EPYC).", "Together these used 30 vCPU-minutes."]}}